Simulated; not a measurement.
{"formula": "SnF2", "space_group": "P2_12_12_1", "property": "Bader charges", "method": {"name": "r²SCAN, with Bader's analysis of the density", "program": "our DFT code", "known_error": "In our tests on over 100 crystals, our DFT code's and VASP's mean charges of an element differed by 0.01 e in the median, and by about 0.3 e at most, in perchlorates, where our DFT code's match a calculation with all the electrons."}, "notes": ["A Bader charge is not an oxidation state: in a salt it's usually smaller, and in an alloy it also counts how the atoms share the space.", "Our own script averages the atoms' charges, and gives any maximum of the density on a bond between two like atoms of a non-metal or metalloid to those atoms.", "The values leave out spin–orbit coupling.", "The remaining notes are on the crystal's structure and ground state.", "The gap of a halide in r²SCAN is typically 25 to 35% too narrow, by our tests."], "structure": {"cell": {"a": 4.939, "b": 5.167, "c": 8.584}, "sites": [["Sn", "4a", 0.2445, -0.0006, 0.3773], ["F", "4a", 0.0441, 0.6249, 0.4698], ["F", "4a", 0.1036, 0.2633, 0.7159]], "relaxed_in": "r²SCAN", "starting_structure": "a calculated one from the Materials Project"}, "values": {"mean_charges_e": {"Sn": 1.61, "F": -0.8}, "mean_basin_volumes_Å3": {"Sn": 23.6, "F": 15.6}}, "ground_state": {"method": "r²SCAN", "program": "our DFT code", "energy_above_hull_meV_per_atom": 0, "magnetic_order": "none"}, "run_times": {"this_property": ["Our DFT code, r²SCAN single point with Bader charges (12 atoms, 180 k-points): 18 s on 4 vCPUs (AMD EPYC)."]}}